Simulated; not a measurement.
{"material": "amorphous SiO₂/largely crystalline HfO₂ with an oxide layer of 75% W and 25% Na", "family": "dipole layers between amorphous silica and largely crystalline hafnia", "design": {"dopant": "W", "codopant": "Na", "share": 25}, "added_cations_1e14_per_cm2": {"Na": 1.81, "W": 5.44}, "method": "Learned potentials made this structure. NEP89 quenched the two films, and PET-MAD relaxed them, and then, with every mass set to 25 u, melted the middle of the stack at 5000 K, held it at 3200 K for 4.5 ps, cooled it to 1400 K in 9 ps and then to 100 K, and relaxed it. r²SCAN at 500 eV (PAW, Γ point, dipole correction) then relaxed it for up to 12 steps, towards 0.12 eV/Å. Atoms tagged 0 stayed where the potentials put them, and those tagged 2 moved as one body. The undoped stacks' and crystalline oxides' values were calculated beforehand in the DFT code, with the same PAW files. A threshold shift is the vacuum step of a blank, which is the same stack with a layer of HfO₂, less this stack's.", "check_against_measurements": "This method missed its check: for six elements, differences between mean shifts were 0.32 V off, where 0.25 was allowed and predicting no change gives 0.44. That supports a large change's direction, and not its size. The other quantities are unchecked. No measured shift was compared for Na. No measured shift was compared for W.", "limits": "There is no silicon channel, gate metal or fixed charge, and the layer was put at the interface by hand. The potentials have no explicit long-range electrostatics. PET-MAD's energies favour large dipoles more than r²SCAN's do, so it probably exaggerates differences between layers. The slab's free faces can set its gap. The melt's height is fixed by an assumed volume for each oxide, which the added thickness mostly repeats.", "note": "This is one small glass. Its step scatters from glass to glass by 0.6 to 1.2 V, depending on the layer, so only the mean of many is a prediction. A state's shares are as the DFT code divides it among the atoms, and another division would give other shares.", "zero_of_the_shifts": "The blank only adds HfO₂ to HfO₂, which should shift nothing, yet its vacuum step lies 0.26 ± 0.05 V from that of the stack with no layer, for an unknown cause. So the zero of these shifts is unsure by about that much, and those from the blank were mostly more negative than the measured ones.", "threshold_shift_of_all_cells_V": {"mean": -0.614, "standard_error": 0.08, "cells": 126, "mean_from_the_stack_with_no_layer": -0.355}, "r2SCAN": {"vacuum_step_hafnia_less_silica_eV": -1.356, "slab_gap_eV": 2.832, "highest_filled_state_shares": {"Si": 0.0, "O": 0.95, "Hf": 0.05, "W": 0.0, "Na": 0.0}, "lowest_empty_state_shares": {"Si": 0.0, "O": 0.39, "Hf": 0.08, "W": 0.53, "Na": 0.0}, "threshold_shift_V": 0.395, "largest_force_left_eV_per_angstrom": 0.097, "dopants": {"Na": {"effective_coordination_number": 4.33, "oxygen_bond_angstrom": 2.412, "share_of_its_oxygens_on_Si": 0.22, "share_of_its_oxygens_on_Hf": 0.56}, "W": {"effective_coordination_number": 4.16, "oxygen_bond_angstrom": 1.822, "share_of_its_oxygens_on_Si": 0.15, "share_of_its_oxygens_on_Hf": 0.65}}, "Si_O_Si_bridges": 44, "oxygens_on_one_Si": 8, "O_O_bonds": 0}, "structure_from_the_learned_potentials": {"cell_angstrom": [10.5, 10.5, 30.0], "elements": "Si O Si O O Si Si O Si O O O O Si O Si O O O O Si O Si O O Si Si Si O O O O Si O O Si O O O Si O O O Si O Si O O O O O O O Si Si O O O O O O O Si Si Si O Si O O Si O O Hf Hf Hf Hf Hf O O O Hf Hf O Hf Hf O O O O O O Hf O O O O O O Hf Hf O Hf O O O O O O Hf O O O Hf O Hf O Hf Hf O O O O O Hf O Hf O O O O O Hf Hf O Hf Hf O O O O O O O O W W O O O W O O O O O O O W O O O O W O Na O Na O O O W", "tags": "111100101001000000000101111000010101001010100010101100110001111111110011222122222111221121121212111112121112121222121121221212121221122121112122111111111111111111111111111", "positions_angstrom": [[6.958, 4.757, 9.061], [2.234, 3.105, 13.995], [0.307, 1.737, 11.184], [1.572, 0.824, 21.201], [0.617, 8.298, 5.726], [5.634, 7.336, 8.406], [3.737, 3.348, 13.329], [6.863, 6.361, 8.856], [9.078, 6.888, 12.676], [8.092, 10.269, 7.802], [0.619, 5.64, 5.861], [4.872, 7.989, 9.712], [3.835, 1.949, 5.235], [0.667, 4.243, 6.692], [4.625, 6.351, 7.58], [8.202, 0.136, 6.208], [4.425, 3.103, 7.477], [7.179, 9.641, 5.396], [0.771, 4.534, 8.29], [8.822, 2.155, 8.436], [4.677, 1.736, 8.315], [5.516, 4.324, 9.738], [8.435, 2.931, 7.069], [2.501, 10.256, 9.729], [4.429, 1.83, 13.59], [4.207, 4.817, 10.594], [3.084, 0.969, 10.615], [1.352, 7.004, 6.322], [7.817, 1.752, 6.085], [5.42, 7.312, 5.234], [9.778, 3.491, 6.369], [0.397, 8.878, 10.288], [3.579, 0.453, 5.878], [7.953, 2.685, 12.13], [2.006, 3.444, 6.259], [4.275, 7.727, 11.219], [9.753, 10.49, 5.727], [1.272, 7.04, 7.955], [4.578, 6.148, 11.461], [5.799, 8.831, 5.8], [4.268, 0.348, 11.506], [2.869, 7.014, 5.773], [1.902, 1.626, 11.535], [7.788, 0.97, 8.85], [6.238, 1.427, 8.639], [0.658, 9.84, 6.223], [8.116, 4.423, 10.13], [2.009, 0.063, 5.669], [0.127, 7.483, 12.459], [0.725, 9.852, 7.832], [7.899, 0.614, 10.413], [9.035, 5.26, 12.442], [3.978, 0.544, 7.456], [3.627, 3.347, 6.081], [1.037, 7.649, 11.123], [0.228, 0.996, 9.739], [5.976, 8.555, 7.393], [4.214, 4.76, 5.482], [7.401, 4.099, 7.592], [2.634, 7.901, 11.357], [7.899, 7.688, 11.886], [3.798, 2.013, 9.637], [8.829, 3.936, 11.499], [1.529, 5.758, 9.023], [8.176, 1.038, 11.974], [3.793, 3.719, 11.746], [0.934, 10.092, 9.376], [0.774, 6.256, 10.349], [4.566, 9.791, 5.318], [4.319, 6.324, 5.978], [10.297, 3.274, 11.167], [2.986, 5.215, 9.554], [6.892, 4.371, 23.234], [9.479, 2.618, 24.333], [4.228, 9.62, 24.325], [5.586, 2.678, 17.046], [9.481, 9.618, 24.33], [8.332, 0.871, 24.758], [5.482, 6.119, 22.75], [2.761, 6.12, 22.945], [1.645, 4.371, 23.237], [4.466, 6.232, 20.787], [0.915, 4.862, 15.585], [2.456, 9.671, 20.45], [9.478, 6.117, 24.332], [5.523, 4.374, 24.709], [6.029, 6.898, 14.176], [0.664, 6.155, 18.333], [0.272, 7.873, 24.699], [5.984, 6.015, 19.569], [5.152, 9.72, 14.787], [1.645, 7.871, 23.229], [6.085, 0.599, 17.108], [8.331, 4.371, 24.76], [3.865, 9.374, 17.221], [0.272, 4.366, 24.706], [9.015, 8.459, 18.581], [1.462, 2.476, 19.15], [2.789, 3.889, 19.341], [4.97, 5.97, 15.497], [7.977, 5.619, 18.036], [6.894, 7.866, 23.23], [0.49, 7.575, 16.005], [2.758, 2.623, 22.949], [1.394, 7.889, 21.084], [6.6, 0.944, 21.064], [8.944, 6.093, 20.291], [0.234, 2.613, 22.751], [5.542, 2.624, 20.518], [8.013, 6.117, 22.939], [4.084, 8.266, 20.69], [5.479, 2.629, 22.749], [6.895, 0.871, 23.231], [2.758, 9.621, 22.937], [5.623, 9.707, 20.622], [5.521, 0.872, 24.698], [9.982, 10.142, 18.662], [7.506, 7.407, 19.336], [8.332, 7.864, 24.758], [6.903, 8.072, 21.098], [8.007, 2.622, 22.944], [3.082, 7.874, 24.756], [9.421, 3.587, 19.582], [4.229, 2.622, 24.335], [6.232, 9.055, 18.735], [1.642, 0.87, 23.231], [9.546, 0.789, 20.128], [3.082, 0.869, 24.756], [8.731, 7.484, 14.152], [0.23, 9.622, 22.745], [5.522, 7.871, 24.702], [6.981, 8.474, 13.514], [0.239, 2.284, 20.628], [3.081, 4.374, 24.766], [4.23, 6.121, 24.335], [0.606, 6.189, 20.423], [5.481, 9.616, 22.742], [3.116, 6.68, 16.176], [4.416, 2.737, 18.786], [6.963, 4.105, 21.066], [0.237, 6.116, 22.752], [2.77, 5.939, 19.755], [0.272, 0.866, 24.705], [8.004, 9.618, 22.948], [5.53, 9.318, 16.909], [7.928, 4.5, 19.444], [7.474, 9.462, 15.564], [2.645, 10.131, 13.692], [2.54, 4.367, 17.354], [2.133, 3.179, 15.883], [3.73, 2.355, 16.176], [4.184, 4.129, 20.907], [4.962, 8.667, 12.405], [1.375, 9.701, 18.838], [1.236, 4.33, 21.013], [4.089, 0.405, 20.278], [8.987, 0.744, 17.316], [1.41, 6.246, 16.649], [7.314, 0.087, 12.962], [9.822, 0.872, 12.151], [5.922, 7.538, 16.686], [6.866, 3.092, 18.777], [4.276, 10.47, 13.354], [5.735, 4.558, 16.587], [0.275, 9.3, 14.131], [7.178, 2.249, 15.594], [8.57, 7.09, 16.278], [0.971, 2.042, 16.34], [9.475, 0.715, 14.708], [4.311, 4.537, 14.233], [8.11, 0.704, 15.749]]}, "structure_after_r2SCAN": {"cell_angstrom": [10.5, 10.5, 30.0], "elements": "Si O Si O O Si Si O Si O O O O Si O Si O O O O Si O Si O O Si Si Si O O O O Si O O Si O O O Si O O O Si O Si O O O O O O O Si Si O O O O O O O Si Si Si O Si O O Si O O Hf Hf Hf Hf Hf O O O Hf Hf O Hf Hf O O O O O O Hf O O O O O O Hf Hf O Hf O O O O O O Hf O O O Hf O Hf O Hf Hf O O O O O Hf O Hf O O O O O Hf Hf O Hf Hf O O O O O O O O W W O O O W O O O O O O O W O O O O W O Na O Na O O O W", "tags": "111100101001000000000101111000010101001010100010101100110001111111110011222122222111221121121212111112121112121222121121221212121221122121112122111111111111111111111111111", "positions_angstrom": [[6.981, 4.759, 9.059], [2.527, 2.869, 14.005], [0.348, 1.715, 11.17], [2.019, 0.618, 21.165], [0.617, 8.298, 5.726], [5.634, 7.336, 8.406], [3.984, 3.251, 13.303], [6.863, 6.361, 8.856], [9.219, 6.832, 12.679], [8.092, 10.269, 7.802], [0.619, 5.64, 5.861], [4.892, 8.003, 9.705], [3.835, 1.949, 5.235], [0.667, 4.243, 6.692], [4.625, 6.351, 7.58], [8.202, 0.136, 6.208], [4.425, 3.103, 7.477], [7.179, 9.641, 5.396], [0.771, 4.534, 8.29], [8.822, 2.155, 8.436], [4.677, 1.736, 8.315], [5.548, 4.302, 9.723], [8.435, 2.931, 7.069], [2.53, 10.228, 9.706], [4.793, 1.796, 13.493], [4.246, 4.797, 10.578], [3.12, 0.919, 10.614], [1.352, 7.004, 6.322], [7.817, 1.752, 6.085], [5.42, 7.312, 5.234], [9.778, 3.491, 6.369], [0.451, 8.858, 10.307], [3.579, 0.453, 5.878], [7.988, 2.674, 12.096], [2.006, 3.444, 6.259], [4.345, 7.716, 11.219], [9.753, 10.49, 5.727], [1.272, 7.04, 7.955], [4.622, 6.132, 11.435], [5.799, 8.831, 5.8], [4.314, 0.276, 11.472], [2.869, 7.014, 5.773], [1.936, 1.567, 11.536], [7.788, 0.97, 8.85], [6.238, 1.427, 8.639], [0.658, 9.84, 6.223], [8.152, 4.434, 10.118], [2.009, 0.063, 5.669], [0.268, 7.437, 12.491], [0.725, 9.852, 7.832], [7.908, 0.589, 10.404], [9.133, 5.217, 12.418], [3.978, 0.544, 7.456], [3.627, 3.347, 6.081], [1.123, 7.641, 11.127], [0.25, 0.976, 9.728], [5.976, 8.555, 7.393], [4.214, 4.76, 5.482], [7.401, 4.099, 7.592], [2.712, 7.917, 11.387], [8.073, 7.684, 11.9], [3.808, 1.996, 9.647], [8.88, 3.913, 11.466], [1.556, 5.748, 9.012], [8.21, 1.026, 11.952], [3.892, 3.697, 11.748], [0.96, 10.073, 9.374], [0.843, 6.252, 10.357], [4.566, 9.791, 5.318], [4.319, 6.324, 5.978], [10.345, 3.253, 11.126], [3.011, 5.18, 9.548], [7.361, 4.169, 23.201], [9.948, 2.416, 24.299], [4.698, 9.418, 24.292], [5.994, 2.532, 16.985], [9.95, 9.416, 24.297], [8.802, 0.669, 24.725], [5.952, 5.917, 22.716], [3.23, 5.918, 22.912], [2.114, 4.169, 23.203], [4.94, 6.034, 20.754], [1.314, 4.651, 15.595], [2.87, 9.459, 20.398], [9.948, 5.915, 24.299], [5.992, 4.172, 24.676], [6.162, 6.797, 14.07], [1.077, 5.984, 18.336], [0.742, 7.671, 24.665], [6.484, 5.818, 19.537], [5.481, 9.627, 14.719], [2.115, 7.669, 23.196], [6.517, 0.457, 17.079], [8.8, 4.169, 24.727], [4.278, 9.247, 17.168], [0.741, 4.164, 24.673], [9.416, 8.343, 18.486], [1.937, 2.271, 19.126], [3.258, 3.692, 19.32], [5.295, 5.829, 15.482], [8.471, 5.46, 17.986], [7.364, 7.664, 23.197], [0.871, 7.35, 15.966], [3.227, 2.421, 22.915], [1.842, 7.679, 21.052], [7.016, 0.749, 21.022], [9.405, 5.944, 20.265], [0.703, 2.411, 22.717], [6.053, 2.471, 20.483], [8.482, 5.915, 22.905], [4.529, 8.042, 20.697], [5.949, 2.427, 22.716], [7.365, 0.669, 23.197], [3.227, 9.42, 22.904], [6.037, 9.507, 20.598], [5.991, 0.67, 24.664], [10.422, 10.008, 18.574], [7.99, 7.237, 19.326], [8.801, 7.662, 24.725], [7.369, 7.893, 21.066], [8.477, 2.42, 22.911], [3.551, 7.672, 24.722], [9.907, 3.438, 19.521], [4.698, 2.42, 24.302], [6.647, 8.865, 18.706], [2.112, 0.668, 23.198], [9.995, 0.62, 20.062], [3.551, 0.667, 24.723], [8.869, 7.35, 14.176], [0.7, 9.42, 22.712], [5.992, 7.669, 24.668], [7.149, 8.398, 13.551], [0.707, 2.093, 20.593], [3.551, 4.172, 24.732], [4.7, 5.919, 24.301], [1.057, 5.984, 20.419], [5.95, 9.414, 22.709], [3.496, 6.539, 16.239], [4.897, 2.565, 18.766], [7.473, 3.917, 21.029], [0.707, 5.914, 22.718], [3.241, 5.735, 19.73], [0.741, 0.664, 24.671], [8.474, 9.416, 22.915], [5.95, 9.16, 16.912], [8.395, 4.329, 19.377], [7.756, 9.301, 15.577], [2.968, 10.17, 13.802], [2.938, 4.186, 17.349], [2.507, 2.979, 15.88], [4.125, 2.183, 16.16], [4.672, 3.942, 20.892], [5.099, 8.628, 12.379], [1.788, 9.486, 18.788], [1.706, 4.12, 20.988], [4.501, 0.137, 20.168], [9.37, 0.614, 17.262], [1.804, 6.044, 16.654], [7.36, 0.07, 12.951], [9.844, 0.876, 12.13], [6.284, 7.382, 16.619], [7.341, 2.943, 18.702], [4.577, 10.427, 13.313], [6.134, 4.403, 16.52], [0.723, 9.087, 14.214], [7.568, 2.115, 15.533], [9.019, 7.011, 16.298], [1.363, 1.828, 16.363], [9.766, 0.418, 14.645], [4.503, 4.419, 14.265], [8.439, 0.542, 15.73]]}, "run_times": ["melt and quench of 2 cells with the learned potential PET-MAD, 64 runs (171 atoms): 2,325 to 6,696 s each on 4 vCPUs (AMD EPYC, Intel Xeon).", "r²SCAN relaxation, 127 runs (171 atoms): 141 to 1,203 s each on 16 vCPUs (AMD EPYC, Intel Xeon).", "HSE06 single point, 4 runs (171 atoms): 728 to 1,085 s each on 16 vCPUs (AMD EPYC, Intel Xeon)."]}